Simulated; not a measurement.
{"formula": "CuAu8Ge2", "space_group": "C2/m", "property": "Bader charges", "method": {"name": "r²SCAN, with Bader's analysis of the density", "program": "our DFT code", "known_error": "In our tests on over 100 crystals, our DFT code's and VASP's mean charges of an element differed by 0.01 e in the median, and by about 0.3 e at most, in perchlorates, where our DFT code's match a calculation with all the electrons."}, "notes": ["Sites are numbered by element in the order of the structure's list, and are given only where an element's atoms differ by 0.05 e or more.", "A Bader charge is not an oxidation state: in a salt it's usually smaller, and in an alloy it also counts how the atoms share the space.", "Our own script averages the atoms' charges, and gives any maximum of the density on a bond between two like atoms of a non-metal or metalloid to those atoms.", "Electrons between the atoms, as in an electride, count as an atom's unless the density has a maximum there.", "The values leave out spin–orbit coupling."], "structure": {"cell": {"a": 8.088, "b": 10.738, "c": 4.924, "beta": 115.7}, "sites": [["Cu", "2a", 0, 0, 0], ["Au", "4g", 0, 0.2774, 0], ["Au", "4i", 0.2811, 0, 0.8656], ["Au", "8j", 0.1924, 0.3669, 0.6223], ["Ge", "4h", 0, 0.1476, 0.5]], "relaxed_in": "r²SCAN", "starting_structure": "a calculated one from the Alexandria database"}, "values": {"mean_charges_e": {"Cu": 0.37, "Au": -0.17, "Ge": 0.5}, "charges_of_unlike_sites_e": {"Au1": -0.14, "Au2": -0.22, "Au3": -0.16}, "mean_basin_volumes_Å3": {"Cu": 11.7, "Au": 18.9, "Ge": 14.7}}, "ground_state": {"method": "r²SCAN", "program": "our DFT code", "energy_above_hull_meV_per_atom": 98, "magnetic_order": "none"}, "run_times": {"this_property": ["Our DFT code, r²SCAN single point with Bader charges (11 atoms, 490 k-points): 16 s on 16 vCPUs (AMD EPYC)."]}}